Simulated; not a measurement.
{"formula": "BaYBO4", "space_group": "P2_1/m", "property": "relaxed structure and formation energy", "method": {"name": "r²SCAN", "program": "dft", "known_error": "On oxides and halides in our tests, it missed measured formation enthalpies by 0.07 eV per atom and volumes by 1% on average. Its competing phases and elements may have used any of our builds. Put on one zero, their energies agreed within 0.13 meV per atom in nine of ten, but about one magnetic run in fifty ended in another state."}, "notes": ["A learned potential took the relaxation's first steps, and DFT finished it. No distortion of lower symmetry was looked for, except any that an order of spins or orbitals brings, so the crystal may be unstable against one.", "The hull is built from a list of measured and predicted phases of these elements, in the same method. Most of those were relaxed by a learned potential and then loosely by DFT, which in a few left the potential's cell as it was.", "In our tests the cohesive energies of 22 transition metals missed by 0.4 eV per atom on average, and a compound carries its elements' errors in proportion.", "A label such as O1 counts that element's sites, in the structure's order.", "The formation energy is relative to bcc Ba, hcp Y (ferromagnetic in r²SCAN, unlike the real metal; the moments lower that metal by about 40 meV per Y atom), α-rhombohedral B and O₂ molecules.", "Our list of phases has no other structure of this formula, so none was compared.", "The gap in r²SCAN is typically 20 to 30% too narrow, by our tests."], "values": {"formation_energy_eV_per_atom": -3.268, "energy_above_hull_meV_per_atom": 66, "cohesive_energy_eV_per_atom": 6.66, "band_gap_eV": 5.16, "gap_is_direct": false, "least_direct_gap_eV": 5.23, "density_g_per_cm3": 5.56, "volume_Å3_per_atom": 12.84, "magnetic_order": "none", "dimensions_of_bonding": 3, "is_polar": false, "nearest_neighbours_Å": {"B–O": 1.47, "Y–O": 2.26, "Ba–O": 2.65}, "neighbours": {"Ba": "11 O (8 at 2.65 to 2.92 and 3 at 3.30 to 3.46 Å) and 1 Y at 3.47 Å [2 more O at 4.14 Å]", "Y": "9 O (6 at 2.26 to 2.38 and 3 at 2.75 to 2.79 Å)", "B": "4 O (1 at 1.47, 2 at 1.50 and 1 at 1.51 Å)", "O1": "1 B at 1.51 Å, 4 Y (1 at 2.26, 1 at 2.75 and 2 at 2.79 Å) and 1 Ba at 2.65 Å", "O2": "1 B at 1.47 Å, 1 Y at 2.28 Å and 4 Ba (2 at 2.77, 1 at 2.92 and 1 at 3.30 Å)", "O3": "1 B at 1.50 Å, 2 Y at 2.31 and 2.38 Å and 3 Ba (1 at 2.81, 1 at 2.86 and 1 at 3.46 Å)"}, "shortest_distances_of_other_pairs_Å": {"Y–B": 2.65, "Ba–B": 3.09, "Y–Y": 3.35, "Ba–Ba": 3.67}, "lowest_mixture_of_other_formulas": [{"formula": "Ba3Y(BO3)3", "space_group": "P6_3cm", "share_of_atoms": 0.762, "formation_energy_eV_per_atom": -3.166, "structure_is_from": "the Materials Project"}, {"formula": "Y2O3", "space_group": "Ia-3", "share_of_atoms": 0.238, "formation_energy_eV_per_atom": -3.871, "structure_is_from": "the Materials Project"}], "energy_above_that_mixture_meV_per_atom": 66}, "structure": {"cell": {"a": 4.941, "b": 5.362, "c": 7.283, "beta": 111.33}, "sites": [["Ba", "2e", 0.1776, 0.25, 0.4135], ["Y", "2e", 0.2852, 0.25, 0.9679], ["B", "2e", 0.6924, 0.25, 0.8119], ["O", "2e", 0.8685, 0.25, 0.0298], ["O", "2e", 0.8755, 0.25, 0.692], ["O", "4f", 0.4983, 0.5246, 0.2242]], "relaxed_in": "r²SCAN", "before_relaxation": {"source": "a calculated one from the Alexandria database", "space_group": "P2_1/m", "cell": {"a": 5.08, "b": 5.427, "c": 7.251, "beta": 109.91}, "sites": [["Ba", "2e", 0.1923, 0.25, 0.4174], ["Y", "2e", 0.2835, 0.25, 0.9638], ["B", "2e", 0.7065, 0.25, 0.8173], ["O", "2e", 0.8772, 0.25, 0.0329], ["O", "2e", 0.8862, 0.25, 0.6915], ["O", "4f", 0.4816, 0.5265, 0.2192]]}}, "notes_on_the_results": {"notes": ["Through its 11 O, Ba shares faces with 6 Ba, 5 Y and 1 B, edges with 2 B, and corners with 2 Ba, 5 Y and 4 B. Through its 9 O, Y shares faces with 5 Ba, 2 Y and 1 B, edges with 2 Y and 3 B, and corners with 5 Ba and 4 Y. Through its 4 O, B shares faces with 1 Ba and 1 Y, edges with 2 Ba and 3 Y, and corners with 4 Ba.", "No moments survive from a start with parallel spins.", "The band gap is indirect, from a point near k = (0.19, 0, −0.48) to a point near k = (0.35, 0, −0.03). The least direct gap lies at a point near k = (0.28, 0, −0.03). Here k is in the reciprocal axes of the conventional cell."]}, "run_times": {"relaxation_and_ground_state": ["The learned potential PET-MAD, first guess at the structure, which DFT may not use (14 atoms): 12 s on 4 vCPUs (AMD EPYC).", "r²SCAN single point, 2 runs (14 atoms): 16 s (60 k-points, spin-polarised) and 19 s (216 k-points) on 4 vCPUs (AMD EPYC).", "r²SCAN relaxation (14 atoms, 60 k-points, 7 steps): 10 s on 16 vCPUs (AMD EPYC).", "r²SCAN single point with band energies (14 atoms, 60 k-points, bands at 122 k-points): 9 s on 16 vCPUs (AMD EPYC).", "r²SCAN single point with band energies, 2 runs (14 atoms, 60 k-points): 10 s (bands at 21 k-points) and 11 s (bands at 10 k-points) on 4 vCPUs (AMD EPYC).", "Together these used 9.6 vCPU-minutes."]}}